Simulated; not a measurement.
{"formula": "Nb9O21(PO4)", "space_group": "I-4", "property": "dielectric response", "method": {"name": "r²SCAN perturbation theory, at 0 K", "program": "dft"}, "notes": ["The indices and the reflectance, at normal incidence, hold well below the gap and above the vibrations, and the polarisability is by Clausius and Mossotti's relation. A single permittivity is a mean over directions, and the single index and the reflectance follow from the mean electronic permittivity. The principal indices are listed lowest first, and the birefringence is their spread.", "Tensors have x along a and y in the plane of a and b, and a Born tensor is that of the atom at its site's listed position, with a row for each direction of the field. An element's sites are numbered in the structure's order.", "The listed frequencies are harmonic, at Γ and transverse, with each degenerate set given once, and a negative one is imaginary. Stability away from Γ wasn't calculated.", "The remaining notes are on the crystal's structure and ground state.", "The gap in r²SCAN is typically 20 to 30% too narrow, by our tests."], "values": {"static_permittivity": null, "electronic_permittivity": 4.98, "ionic_permittivity": null, "refractive_index": 2.23, "principal_refractive_indices": [2.223, 2.223, 2.252], "birefringence": 0.029, "reflectance_below_the_gap": 0.145, "electronic_polarisability_Å3_per_formula_unit": 63.9, "static_permittivity_tensor": null, "electronic_permittivity_tensor": [[4.94, 0, 0], [0, 4.94, 0], [0, 0, 5.07]], "born_charges_e": [{"site": "Nb1", "mean": 9.49, "tensor": [[8.73, 0.79, 0], [-0.79, 8.73, 0], [0, 0, 11.02]]}, {"site": "Nb2", "mean": 7.37, "tensor": [[8.14, 0.27, -0.09], [-0.1, 6.69, 0.05], [-0.17, -0.19, 7.27]]}, {"site": "Nb3", "mean": 7.06, "tensor": [[6.98, 0.4, -0.22], [0.62, 7.27, 0.23], [-0.09, -0.31, 6.93]]}, {"site": "P", "mean": 4.98, "tensor": [[5.78, -1.55, 0], [1.55, 5.78, 0], [0, 0, 3.39]]}, {"site": "O1", "mean": -3.78, "tensor": [[-1.37, -0.11, 0], [0.11, -1.37, 0], [0, 0, -8.62]]}, {"site": "O2", "mean": -2.61, "tensor": [[-5.04, 1.87, -0.03], [1.55, -1.86, -0.01], [-0.11, 0.04, -0.92]]}, {"site": "O3", "mean": -2.47, "tensor": [[-3.78, 1.69, -0.84], [0.97, -2.19, 0.46], [-0.59, 0.42, -1.44]]}, {"site": "O4", "mean": -2.97, "tensor": [[-2.54, -2.68, 0.02], [-2.13, -5.31, 0.04], [0.05, 0.08, -1.05]]}, {"site": "O5", "mean": -3.14, "tensor": [[-1.46, -0.49, -0.01], [-0.31, -2.29, -0.07], [0.01, -0.02, -5.68]]}, {"site": "O6", "mean": -3.05, "tensor": [[-1.46, -0.53, 0.24], [-0.34, -2.29, 0.3], [0.07, 0.25, -5.39]]}, {"site": "O7", "mean": -2.86, "tensor": [[-1.85, -1.83, -0.05], [-2.0, -5.56, -0.04], [-0.05, 0, -1.18]]}], "infrared_active_frequencies_cm-1": [-150, 76, 87, 88, 95, 122, 128, 147, 148, 161, 179, 187, 187, 209, 214, 232, 240, 243, 246, 254, 264, 269, 273, 275, 282, 287, 300, 322, 337, 365, 369, 378, 406, 442, 443, 452, 459, 464, 475, 487, 584, 589, 603, 610, 659, 682, 775, 799, 944, 950, 1040, 1082], "permittivity_that_each_adds": null, "other_optical_frequencies_cm-1": [71, 102, 117, 129, 156, 179, 223, 227, 244, 272, 274, 284, 296, 320, 357, 442, 461, 477, 497, 602, 663, 927, 1004, 1024], "highest_polar_longitudinal_frequency_cm-1": 1111}, "structure": {"cell": {"a": 15.671, "c": 3.823}, "sites": [["Nb", "2a", 0, 0, 0], ["Nb", "8g", 0.1093, 0.2181, -0.0068], ["Nb", "8g", 0.1131, 0.6709, -0.0036], ["P", "2c", 0, 0.5, 0.25], ["O", "2b", 0, 0, 0.5], ["O", "8g", 0.0106, 0.7198, -0.0097], ["O", "8g", 0.0508, 0.4352, 0.469], ["O", "8g", 0.053, 0.116, -0.0023], ["O", "8g", 0.1128, 0.252, 0.4912], ["O", "8g", 0.1554, 0.3553, -0.0095], ["O", "8g", 0.1753, 0.7799, 0.0175]], "relaxed_in": "r²SCAN", "starting_structure": "a measured one from the Crystallography Open Database"}, "ground_state": {"method": "r²SCAN", "program": "dft", "energy_above_hull_meV_per_atom": 0, "magnetic_order": "none"}, "notes_on_the_results": {"notes": ["The static permittivity is too unsure to count as a result. A vibration at Γ is imaginary, at 150i cm⁻¹, so in r²SCAN the crystal would distort, unless zero-point motion or heat holds it. The ions' response holds only at a minimum. Moving the atoms along the vibration at 150i cm⁻¹ would lower the space group to C2. From the electrons and the real vibrations alone, the static permittivity would be 48.6 in the plane of a and b and 33.4 along c, with a mean of 43.5. That leaves out a polar vibration that came out imaginary or at zero, so a real crystal's value may be far higher for a field along that vibration's dipole.", "The lowest optical vibration's kinetic energy is 76% Nb and 24% O, and the highest one's 69% O and 28% P.", "By site, the lowest vibration's kinetic energy is 74% Nb1 and 17% O4."], "on_the_method": {"known_error": "In our tests against measurements, in r²SCAN, electronic permittivities under 5, in transition metals' compounds, were typically 10% off (4 crystals)."}}, "run_times": {"this_property": ["r²SCAN DFPT Γ-point phonons, permittivity and Born charges with their ground state (35 atoms, 40 k-points, further k-points of its own for the field's response): 3.6 min on 16 vCPUs (AMD EPYC)."]}}